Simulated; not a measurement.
{"formula": "RbLiHfS3", "space_group": "Cmcm", "property": "elastic stiffness", "method": {"name": "r²SCAN, from the stresses under strains of about 1% with the atoms relaxed, at 0 K", "program": "dft", "known_error": "In our tests of r²SCAN on semiconductors and insulators without moments, the bulk modulus was typically 6% from the measured one (167 crystals), and the shear modulus 4%, mostly too high (57)."}, "notes": ["The constants are the independent ones, in Voigt's notation, with x along a and y in the plane of a and b.", "The first three moduli are a polycrystal's, as Hill's means of Reuss's and Voigt's bounds, and they give the sound speeds and the Debye temperature. The hydrostatic bulk modulus is a single crystal's, in the limit of zero pressure. The minimum conductivity is Cahill's estimate of what vibrations alone would carry in the same solid fully disordered, at high temperature, and isn't the crystal's.", "An elastically stable crystal can still have unstable vibrations.", "The values leave out spin–orbit coupling.", "The remaining notes are on the crystal's structure and ground state.", "The gap in r²SCAN is typically 20 to 30% too narrow, by our tests."], "structure": {"cell": {"a": 3.789, "b": 14.504, "c": 9.967}, "sites": [["Rb", "4c", 0, 0.2624, 0.25], ["Li", "4c", 0, 0.5432, 0.25], ["Hf", "4a", 0, 0, 0], ["S", "4c", 0, 0.9517, 0.25], ["S", "8f", 0, 0.3837, 0.5433]], "relaxed_in": "r²SCAN", "starting_structure": "a calculated one, made by putting other elements into a structure from the Materials Project or the Crystallography Open Database and relaxing it with the learned potential PET-OMat"}, "values": {"bulk_modulus_GPa": 39.0, "shear_modulus_GPa": 28.0, "young_modulus_GPa": 67.7, "poisson_ratio": 0.21, "elastically_stable": true, "elastic_constants_GPa": {"C11": 105, "C12": 15.3, "C13": 19.5, "C22": 47.0, "C23": 16.0, "C33": 131, "C44": 17.7, "C55": 40.6, "C66": 18.3}, "density_g_per_cm3": 4.45, "hydrostatic_bulk_modulus_GPa": 35.2, "bulk_modulus_bounds_GPa": [35.2, 42.8], "shear_modulus_bounds_GPa": [25.1, 30.8], "universal_anisotropy_index": 1.4, "bulk_over_shear_modulus": 1.39, "young_moduli_along_x_y_z_GPa": [98.7, 43.4, 124], "linear_compressibilities_along_x_y_z_per_TPa": [6.07, 17.7, 4.56], "longitudinal_sound_speed_km_per_s": 4.14, "transverse_sound_speed_km_per_s": 2.51, "mean_sound_speed_km_per_s": 2.77, "debye_temperature_K": 291, "minimum_lattice_thermal_conductivity_W_per_m_K": 0.63}, "ground_state": {"method": "r²SCAN", "program": "dft", "energy_above_hull_meV_per_atom": 6, "magnetic_order": "none"}, "run_times": {"this_property": ["r²SCAN relaxation in a fixed cell for the elastic constants, 7 runs (12 atoms, 80 k-points): from 9 s (2 steps) to 33 s (4 steps) on 16 vCPUs, summing to 2.0 min."]}}